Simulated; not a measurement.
{"formula": "Ca2CoWO6", "space_group": "R3", "property": "electric field gradients and quadrupole couplings", "method": {"name": "r²SCAN+U (U = 2.3 eV on Co and 3 eV on W)", "program": "dft", "known_error": "In our tests on 74 crystals, none a known magnet or with a U, 83 quadrupole couplings lay typically 10% from the measured ones, but small ones can be far off, and in four salts with nearly degenerate d orbitals Fe's Mössbauer splittings were mostly 1.6 to 3 times too large."}, "notes": ["The gradients are for atoms at rest. Vzz is the tensor's principal value of largest size. A coupling is the size of eQVzz/h, for the isotope's tabulated quadrupole moment Q (Stone, IAEA, INDC(NDS)-0833, 2021). A site's number counts its element's sites in the structure's order.", "Spin–orbit coupling is left out, which can move the gradients at and beside W. In our tests it moved some heavy elements' by next to nothing, and Bi's in Bi₂Se₃ by over half.", "We haven't compared a gradient at W with measurement, so the known error doesn't cover it.", "The gradients are those of the magnetic state, whose order, uneven filling of the orbitals or slight distortion can give a site a gradient or an asymmetry that the structure's symmetry forbids. Where it makes a site's atoms differ, the largest is given. An NQR line leaves out the hyperfine field of that order, which would split it.", "The remaining notes are on the crystal's structure and ground state.", "In our tests on oxides, the gap in r²SCAN with a U missed measured ones by 0.5 eV on average, and was about as often too wide as too narrow.", "r²SCAN+U can choose the wrong magnetic order, or give one to a crystal that really has none."], "caution": "The crystal's structure or ground state is in some doubt; see the notes after the results.", "structure": {"cell": {"a": 5.512, "c": 13.493}, "sites": [["Ca", "3a", 0, 0, 0], ["Ca", "3a", 0, 0, 0.5027], ["Co", "3a", 0, 0, 0.2388], ["W", "3a", 0, 0, 0.7358], ["O", "9b", 0.0114, 0.4241, 0.4776], ["O", "9b", 0.0937, 0.7354, 0.3152]], "relaxed_in": "r²SCAN+U (U = 2.3 eV on Co and 3 eV on W)", "starting_structure": "a calculated one from the Materials Project"}, "values": {"sites": {"Ca1": {"Vzz_1e21_V_per_m2": 3.86, "asymmetry": 0.0, "isotope": "43Ca", "quadrupole_coupling_size_MHz": 3.81, "highest_NQR_line_MHz": 0.816}, "Ca2": {"Vzz_1e21_V_per_m2": 2.78, "asymmetry": 0.0, "isotope": "43Ca", "quadrupole_coupling_size_MHz": 2.74, "highest_NQR_line_MHz": 0.588}, "Co": {"Vzz_1e21_V_per_m2": 9.81, "asymmetry": 0.0, "Vzz_axis": "along c", "isotope": "59Co", "quadrupole_coupling_size_MHz": 99.6, "highest_NQR_line_MHz": 21.3}, "W": {"Vzz_1e21_V_per_m2": 3.44, "asymmetry": 0.0}, "O1": {"Vzz_1e21_V_per_m2": 1.92, "asymmetry": 0.77, "isotope": "17O", "quadrupole_coupling_size_MHz": 1.19, "highest_NQR_line_MHz": 0.327}, "O2": {"Vzz_1e21_V_per_m2": 3.36, "asymmetry": 0.47, "isotope": "17O", "quadrupole_coupling_size_MHz": 2.08, "highest_NQR_line_MHz": 0.599}}}, "ground_state": {"method": "r²SCAN+U", "program": "dft", "energy_above_hull_meV_per_atom": 27, "magnetic_order": "antiferromagnetic"}, "notes_on_the_results": {"notes": ["By Löwdin's projections, Co's d orbitals hold 7.21 electrons, and dxy + dx²−y² − (dxz + dyz)/2 − dz² is +0.33, with z along the axis of Vzz. These counts move charge from anions to cations, so they compare only between sites with like neighbours, and to about 0.03 electron. A positive imbalance makes Vzz more positive, but uneven p orbitals, which aren't counted, often outweigh it.", "The remaining notes are on the crystal's structure and ground state.", "The crystal lies 27 meV per atom above another structure of this formula, a measured one (COD 7222332) in space group P2_1/c.", "The electrons with a U may settle in several states, and this is the lowest that a search found in this cell."]}, "run_times": {"this_property": ["r²SCAN+U single point with electric field gradients (20 atoms, 200 k-points, spin-polarised): 32 s on 16 vCPUs (AMD EPYC).", "r²SCAN+U single point (20 atoms, 200 k-points, spin-polarised): 42 s on 16 vCPUs (AMD EPYC).", "Together these used 20 vCPU-minutes."]}}